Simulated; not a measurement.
{"formula": "CuScSnSe3", "space_group": "P2_1/m", "property": "spin–orbit splittings at the band edges", "method": {"name": "r²SCAN with spin–orbit coupling", "program": "dft", "known_error": "In our tests on 11 semiconductors with no atom heavier than tellurium, r²SCAN's split-off energies were typically 5% under the measured ones (in Carrier and Wei, arXiv:cond-mat/0403409), while its gaps are usually too narrow, and its spin splittings have had only one test against measurement (Sakano et al., arXiv:1205.3005)."}, "notes": ["The bands, and so the gap, were made self-consistent with spin–orbit coupling, with no atom moved.", "The crystal has an inversion, which with time reversal keeps every level twofold, so no band's spins are split.", "Coordinates of k are in the reciprocal axes of the conventional cell.", "The remaining notes are on the crystal's structure and ground state.", "r²SCAN puts Cu's and Ag's filled d levels too high, so such a compound's gap is typically 0.6 to 1.1 eV too narrow, and can close."], "structure": {"cell": {"a": 8.185, "b": 3.919, "c": 8.803, "beta": 104.96}, "sites": [["Cu", "2e", 0.0794, 0.25, 0.0819], ["Sc", "2e", 0.6763, 0.25, 0.6658], ["Sn", "2e", 0.1963, 0.25, 0.7407], ["Se", "2e", 0.1046, 0.25, 0.3661], ["Se", "2e", 0.5601, 0.25, 0.3437], ["Se", "2e", 0.7626, 0.25, 0.9809]], "relaxed_in": "r²SCAN", "starting_structure": "a calculated one from the Alexandria database"}, "values": {"r²SCAN_gap_without_the_coupling_eV": 1.0, "r²SCAN_gap_with_the_coupling_eV": 0.98, "valence_top_at": "near k = (0.35, 0.05, −0.46)", "conduction_bottom_at": "near k = (0.02, 0, 0.19)", "valence_spin_splitting_meV": 0, "valence_spin_splitting_coefficient_α_eV_Å": 0, "conduction_spin_splitting_meV": 0, "conduction_spin_splitting_coefficient_α_eV_Å": 0}, "ground_state": {"method": "r²SCAN", "program": "dft", "energy_above_hull_meV_per_atom": 51, "magnetic_order": "none"}, "notes_on_the_results": {"notes": ["Without the coupling, neither edge is a threefold level that lies clear of the other bands, so no split-off energy is given."]}, "run_times": {"this_property": ["r²SCAN+SOC single point with band energies (12 atoms, 36 k-points, with a search for the band edges over many further k-points): 10 s on 16 vCPUs (AMD EPYC)."]}}